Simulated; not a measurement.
{"reaction": "WF5(NHtBu) → WF5 + NHtBu", "what": "Loss of NHtBu from (tert-butylamido)pentafluorotungsten as a radical, in the gas", "ligands": {"NHtBu": "tert-butylamido"}, "about": "Each species is calculated as one uncharged molecule in vacuum, in its lowest form found, whatever its form in a real solid, liquid or vapour. Molecules are chosen to fill series, and some have never been made.", "series": ["Loss of X from WF5X as a radical, in the gas"], "method": {"program": "The DFT code, in Gaussian basis sets, with all electrons and scalar relativity (X2C).", "structures": "Shapes, conformers and spins were searched with the learned potential OrbMol-v2. The lowest few of each spin were then relaxed in PBE0-D3(BJ), which also gave the harmonic vibrations. That used x2c-TZVPPall on C and H, and the energies' basis on other atoms.", "energies": "Single points on those structures, each with a search for lower electronic states, in x2c-TZVPPall (quadruple zeta from K on) with added diffuse functions, and with no counterpoise correction. Open shells are unrestricted, and so is a singlet where that lowers it. Each species has the spin that is lowest in ωB97M-V, which is the main method. ωB97M(2) is a double hybrid. Its second-order term can fail badly for a partly filled d shell, above all in the first row.", "CCSD(T)": "On restricted Hartree–Fock orbitals, in x2c-TZVPPall, plus MP2's change on going to x2c-QZVPPall with added diffuse functions. Hf to Hg instead have cc-pwCVTZ-PP and cc-pwCVQZ-PP, with core potentials. The valence is correlated, with any shells just under it, and the rest is frozen. It isn't extrapolated to a complete basis.", "thermal_terms": "An ideal gas at 1 bar, of rigid rotors with PBE0-D3(BJ)'s unscaled harmonic vibrations. The entropy of modes under about 100 cm⁻¹ is damped by Grimme's formula. Only one conformer counts, so entropies and free energies of floppy molecules are rough. All the methods share these terms, and the spin–orbit shift.", "charges_and_bond_orders": "Intrinsic charges and spin populations come from the DFT code's own form of intrinsic atomic orbitals, and bond orders are Wiberg–Mayer indices in similar orbitals.", "spin_orbit_coupling": "Its shift is that of self-consistent two-component PBE0, in a triple-zeta basis with spin–orbit core potentials on heavy atoms. A light degenerate radical has its first-order lowering instead, and a free F, Cl or Br atom has its hydride's shift plus that lowering (an atom's from the DFT code's built-in PBE atom)."}, "check_against_measurements": "This reaction counts as unchecked, as the check had too few cases like it. On 30 measured transition metals' bond enthalpies (nearly all to F, Cl or methyl, and none of them to Zr or Hf), ωB97M-V is off by a mean of 18 kJ/mol (4.8%), and passes the marks that were set beforehand.", "check_of_the_search": "Of 139 random reactions that were searched again, with 2.5 times the effort and other random starts, 0 of 263 species and 2 of 32 saddles came out over 4 kJ/mol lower. The largest fall in a barrier was 41 kJ/mol (13%). The reaction enthalpies moved by a mean of 0.1 kJ/mol (0.04%). That leaves out 1 whose repeat hadn't ended.", "doubts": ["Some of these results are doubtful; see the notes after them."], "products_less_reactants": {"enthalpy_at_298_K_kJ_per_mol": {"ωB97M-V": 303.4, "PBE0-D3(BJ)": 311.0, "r²SCAN-D4": 330.0, "ωB97M(2)": 328.7, "CCSD(T)": 329.8}, "agreement": "The 5 values agree on its sign. They span 27 kJ/mol, or 9% of ωB97M-V's.", "its_parts_kJ_per_mol": {"ωB97M-V electronic energy": 323.7, "spin–orbit shift": -7.7, "PBE0-D3(BJ) zero-point energy": -15.3, "heating to 298 K": 2.7}, "PBE0-D3(BJ)_entropy_at_298_K_J_per_mol_K": 211, "ωB97M-V_Gibbs_energy_at_1_bar_kJ_per_mol": {"298 K": 241, "500 K": 197, "700 K": 153}, "D3(BJ)_dispersion's_part_of_PBE0's_value_kJ_per_mol": 17.9}, "the_broken_bond_in_PBE0-D3(BJ)": {"ligand": "NHtBu", "distances_Å": {"W–N": 1.923}, "bond_order": 1.14, "relaxed_force_constant_N_per_m": 421, "ligand's_intrinsic_charge_e": -0.08, "ligand's_Bader_charge_e": -0.26, "electronic_energy_to_part_the_unrelaxed_fragments_kJ_per_mol": 432, "their_relaxation_afterwards_kJ_per_mol": {"the rest": -87, "the ligand": -14}}, "ceilings_on_the_rate": {"method": "A rough ceiling, as no path was searched: the equilibrium constant, times the rate at which the two products would rejoin if every collision of hard spheres 5 Å across did so, and at most kT/h. A barrier to rejoining, a change of spin or the need to line up makes the real rate lower, perhaps by powers of ten. It's the forward rate alone, in the high-pressure limit, so a small molecule at a reactor's pressure can be far slower, and a surface far faster. The rates aren't checked against measurements, and an error of 10 kJ/mol changes one 8-fold at 300 °C. The methods share their entropies, whose error can be tenfold too, and isn't in the spread.", "200 °C": {"log10_of_the_rate_per_s": {"ωB97M-V": -12.7, "PBE0-D3(BJ)": -13.5, "r²SCAN-D4": -15.6, "ωB97M(2)": -15.4, "CCSD(T)": -15.6}, "spread_across_methods_in_powers_of_ten": 2.9, "in_ωB97M-V": {"set_by": "the products' parting", "ΔH_kJ_per_mol": 302, "log10_of_the_prefactor_of_exp(−ΔH/RT)_per_s": 20.7}}, "300 °C": {"log10_of_the_rate_per_s": {"ωB97M-V": -6.8, "PBE0-D3(BJ)": -7.5, "r²SCAN-D4": -9.2, "ωB97M(2)": -9.1, "CCSD(T)": -9.2}, "spread_across_methods_in_powers_of_ten": 2.4, "in_ωB97M-V": {"set_by": "the products' parting", "ΔH_kJ_per_mol": 301, "log10_of_the_prefactor_of_exp(−ΔH/RT)_per_s": 20.6}}, "400 °C": {"log10_of_the_rate_per_s": {"ωB97M-V": -2.7, "PBE0-D3(BJ)": -3.3, "r²SCAN-D4": -4.8, "ωB97M(2)": -4.7, "CCSD(T)": -4.8}, "spread_across_methods_in_powers_of_ten": 2.1, "in_ωB97M-V": {"set_by": "the products' parting", "ΔH_kJ_per_mol": 300, "log10_of_the_prefactor_of_exp(−ΔH/RT)_per_s": 20.6}}}, "species": [{"species": "WF5(NHtBu)", "name": "(tert-butylamido)pentafluorotungsten", "formula": "C4H10F5NW", "spin": "singlet", "starts_relaxed": {"by the learned potential": 32, "by DFT, until clearly higher": 1}, "in_PBE0-D3(BJ)": {"bonds_to_the_centre": [{"ligand": "F", "count": 2, "distances_Å": {"W–F": 1.858}, "bond_order": 0.74, "relaxed_force_constant_N_per_m": 444, "ligand's_intrinsic_charge_e": -0.46}, {"ligand": "F", "count": 1, "distances_Å": {"W–F": 1.871}, "bond_order": 0.71, "relaxed_force_constant_N_per_m": 432, "ligand's_intrinsic_charge_e": -0.47}, {"ligand": "F", "count": 2, "distances_Å": {"W–F": 1.836}, "bond_order": 0.82, "relaxed_force_constant_N_per_m": 479, "ligand's_intrinsic_charge_e": -0.42}, {"ligand": "NHtBu", "count": 1, "distances_Å": {"W–N": 1.923}, "bond_order": 1.14, "relaxed_force_constant_N_per_m": 421, "ligand's_intrinsic_charge_e": -0.08}], "angles_degrees": {"F–W–F": [84, 89, 91, 92, 93, 95, 168, 172], "F–W–N": [84, 87, 96, 177]}, "centre's_charge_e": {"intrinsic": 2.33, "Bader": 3.4}, "dipole_moment_D": 5.24, "highest_filled_level_eV": -8.51, "orbital_gap_eV": 4.76, "zero_point_energy_kJ_per_mol": 395.1, "entropy_at_298_K_J_per_mol_K": 494, "strongest_harmonic_infrared_bands_[cm⁻¹,km/mol]": [[666, 149], [676, 281], [686, 246], [723, 77], [1233, 76]], "atoms_Å": "W 0.000 0.000 0.000; F 0.573 -0.428 -1.715; F -0.916 0.320 1.585; F -1.713 -0.145 -0.739; F 0.140 -1.771 0.465; F 0.103 1.801 -0.367; C 3.961 0.353 1.736; C 2.794 -0.571 1.409; C 3.260 -1.673 0.464; C 2.226 -1.158 2.697; N 1.758 0.246 0.740; H 4.377 0.793 0.827; H 3.645 1.157 2.405; H 4.755 -0.204 2.233; H 3.647 -1.249 -0.464; H 4.059 -2.246 0.939; H 2.450 -2.358 0.219; H 3.007 -1.717 3.216; H 1.871 -0.366 3.358; H 1.399 -1.836 2.496; H 2.075 1.206 0.656"}}, {"species": "WF5", "name": "tungsten pentafluoride", "formula": "F5W", "spin": "doublet", "⟨S²⟩_in_ωB97M-V": 0.752, "starts_relaxed": {"by the learned potential": 16, "by DFT, until clearly higher": 5}, "in_PBE0-D3(BJ)": {"bonds_to_the_centre": [{"ligand": "F", "count": 2, "distances_Å": {"W–F": 1.826}, "bond_order": 0.88, "relaxed_force_constant_N_per_m": 272, "ligand's_intrinsic_charge_e": -0.42}, {"ligand": "F", "count": 2, "distances_Å": {"W–F": 1.882}, "bond_order": 0.73, "relaxed_force_constant_N_per_m": 450, "ligand's_intrinsic_charge_e": -0.5}, {"ligand": "F", "count": 1, "distances_Å": {"W–F": 1.805}, "bond_order": 0.89, "relaxed_force_constant_N_per_m": 545, "ligand's_intrinsic_charge_e": -0.4}], "angles_degrees": {"F–W–F": [90, 109, 125, 126, 179]}, "centre's_charge_e": {"intrinsic": 2.25, "Bader": 3.08}, "centre's_intrinsic_spin_population": 0.84, "dipole_moment_D": 0.73, "highest_filled_level_eV": -6.92, "orbital_gap_eV": 3.11, "zero_point_energy_kJ_per_mol": 27.9, "entropy_at_298_K_J_per_mol_K": 373, "strongest_harmonic_infrared_bands_[cm⁻¹,km/mol]": [[194, 22], [647, 177], [663, 285], [748, 157], [760, 21]], "atoms_Å": "W 0.000 0.000 0.000; F -0.777 -0.632 -1.526; F -0.736 -1.440 0.963; F 1.660 -0.736 0.181; F 0.746 1.425 -0.978; F -0.762 1.170 1.144"}}, {"species": "NHtBu", "name": "tert-butylaminyl radical", "formula": "C4H10N", "smiles": "CC(C)(C)[NH]", "spin": "doublet", "⟨S²⟩_in_ωB97M-V": 0.754}], "notes_on_the_results": {"doubts": ["ωB97M-V's reaction energy is 26 kJ/mol below CCSD(T)'s 350 (both electronic), so the main value is unsure."]}, "run_times": ["search over shapes, conformers and spins, with the learned potential OrbMol-v2, 3 runs (6 to 21 atoms): 25 to 151 s each on 4 vCPUs (AMD EPYC).", "PBE0-D3(BJ) relaxations and vibrations, in the DFT code (21 atoms): 332 s on 16 vCPUs (AMD EPYC).", "single points in four functionals, with PBE0's charges and bond orders, in the DFT code (21 atoms): 149 s on 16 vCPUs (AMD EPYC).", "PBE0-D3(BJ) relaxations and vibrations, in the DFT code, 2 runs (6 to 15 atoms): 48 to 1,628 s each on 4 vCPUs (AMD EPYC).", "single points in four functionals, with PBE0's charges and bond orders, in the DFT code, 2 runs (6 to 15 atoms): 65 to 118 s each on 4 vCPUs (AMD EPYC).", "PBE0 single points without and with spin–orbit coupling, in the DFT code (21 atoms): 33 s on 8 vCPUs (AMD EPYC).", "CCSD(T) in a triple-zeta basis, and MP2 in a quadruple-zeta one, in the DFT code (21 atoms): 42 s on one H200.", "PBE0 single points without and with spin–orbit coupling, in the DFT code, 2 runs (6 to 15 atoms): 35 to 109 s each on 4 vCPUs (AMD EPYC).", "CCSD(T) in a triple-zeta basis, and MP2 in a quadruple-zeta one, in the DFT code, 2 runs (6 to 15 atoms): 133 to 285 s each on 16 vCPUs (AMD EPYC).", "PBE0-D3(BJ) single points of the two unrelaxed fragments, in the DFT code (6 atoms): 27 s on 8 vCPUs (AMD EPYC)."]}